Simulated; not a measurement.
{"formula": "Zr6CON2", "space_group": "R3", "property": "relaxed structure and formation energy", "method": {"name": "r²SCAN", "program": "dft", "known_error": "On compounds other than oxides and halides in our tests, it missed measured formation enthalpies by 0.06 eV per atom and volumes by 1.6% on average. Its competing phases and elements may have used any of our builds. Put on one zero, their energies agreed within 0.13 meV per atom in nine of ten, but about one magnetic run in fifty ended in another state."}, "notes": ["A learned potential took the relaxation's first steps, and DFT finished it. No distortion of lower symmetry was looked for, except any that an order of spins or orbitals brings, so the crystal may be unstable against one.", "The hull is built from a list of measured and predicted phases of these elements, in the same method. Most of those were relaxed by a learned potential and then loosely by DFT, which in a few left the potential's cell as it was.", "In our tests the cohesive energies of 22 transition metals missed by 0.4 eV per atom on average, and a compound carries its elements' errors in proportion.", "The states at the Fermi level are averaged over about 0.1 eV.", "A label such as Zr1 counts that element's sites, in the structure's order.", "The formation energy is relative to ω-Zr (lower in r²SCAN than its usual form), graphite, O₂ molecules and N₂ molecules.", "Our list of phases has no other structure of this formula, so none was compared."], "structure": {"cell": {"a": 5.674, "c": 15.788}, "sites": [["Zr", "9b", 0.0035, 0.3266, 0], ["Zr", "9b", 0.0039, 0.6754, 0.4977], ["C", "3a", 0, 0, 0.088], ["O", "3a", 0, 0, 0.5868], ["N", "3a", 0, 0, 0.4116], ["N", "3a", 0, 0, 0.9106]], "relaxed_in": "r²SCAN", "before_relaxation": {"source": "a calculated one from the Alexandria database", "space_group": "R3", "cell": {"a": 5.706, "c": 15.856}, "sites": [["Zr", "9b", 0.0036, 0.3263, 0], ["Zr", "9b", 0.0036, 0.6748, 0.4974], ["C", "3a", 0, 0, 0.0881], ["O", "3a", 0, 0, 0.5872], ["N", "3a", 0, 0, 0.411], ["N", "3a", 0, 0, 0.9104]]}}, "values": {"formation_energy_eV_per_atom": -1.568, "energy_above_hull_meV_per_atom": 70, "cohesive_energy_eV_per_atom": 6.99, "band_gap_eV": 0.0, "states_at_fermi_level_per_eV_per_atom": 0.41, "unenhanced_sommerfeld_coefficient_mJ_per_K2_per_mol_of_atoms": 0.97, "density_g_per_cm3": 6.83, "volume_Å3_per_atom": 14.67, "magnetic_order": "none", "dimensions_of_bonding": 3, "is_polar": true, "nearest_neighbours_Å": {"Zr–C": 2.27, "Zr–N": 2.27, "Zr–O": 2.31}, "neighbours": {"Zr1": "2 N at 2.27 and 2.32 Å, 1 O at 2.31 Å, 1 C at 2.31 Å and 12 Zr at 3.19 to 3.34 Å", "Zr2": "1 C at 2.27 Å, 2 N at 2.27 and 2.30 Å, 1 O at 2.33 Å and 12 Zr at 3.19 to 3.34 Å", "C": "6 Zr (3 at 2.27 and 3 at 2.31 Å)", "O": "6 Zr (3 at 2.31 and 3 at 2.33 Å)", "N1": "6 Zr (3 at 2.27 and 3 at 2.30 Å)", "N2": "6 Zr (3 at 2.27 and 3 at 2.32 Å)"}, "lowest_mixture_of_other_formulas": [{"formula": "Zr3CN", "space_group": "C2/m", "share_of_atoms": 0.5, "formation_energy_eV_per_atom": -1.285, "structure_is_from": "our own calculations"}, {"formula": "Zr2N", "space_group": "P4_2/mnm", "share_of_atoms": 0.3, "formation_energy_eV_per_atom": -1.38, "structure_is_from": "the Materials Project"}, {"formula": "ZrO", "space_group": "P-62m", "share_of_atoms": 0.2, "formation_energy_eV_per_atom": -2.905, "structure_is_by_analogy": true}], "energy_above_that_mixture_meV_per_atom": 70}, "notes_on_the_results": {"notes": ["Through its 1 C, 1 O and 2 N, each Zr shares edges with 4 Zr, and corners with 12 Zr (Zr–N/C/O–Zr 90 to 177°).", "No lower state came from starting with parallel or opposed spins."]}, "run_times": {"relaxation_and_ground_state": ["The learned potential PET-MAD, first guess at the structure, which DFT may not use (10 atoms): 13 s on 4 vCPUs (AMD EPYC).", "r²SCAN single point, 5 runs (10 atoms): from 9 s (6×6×6 k-mesh, light settings) to 21 s (6×6×6 k-mesh, spin-polarised, light settings) on 4 vCPUs (AMD EPYC), summing to 88 s.", "r²SCAN single point, 6 runs: from 10 s (10 atoms, 9×9×9 k-mesh) to 34 s (20 atoms, 108 k-points, spin-polarised, light settings) on 16 vCPUs (AMD EPYC), summing to 2.0 min.", "r²SCAN relaxation (10 atoms, 320 k-points, 5 steps): 10 s on 16 vCPUs (AMD EPYC).", "r²SCAN single point with band energies (10 atoms, 7×7×7 k-mesh, bands at 294 k-points): 10 s on 16 vCPUs (AMD EPYC).", "Together these used 45 vCPU-minutes."]}}